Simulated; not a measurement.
{"formula": "Cu2InF6", "space_group": "Pnnm", "property": "refractive index and optical absorption", "method": {"name": "r²SCAN by independent particles, moved to HSE06's gap, without excitons, local fields, phonons or spin–orbit coupling", "program": "dft"}, "notes": ["Coordinates of k are in the reciprocal axes of the conventional cell.", "The remaining notes are on the crystal's structure and ground state.", "r²SCAN can choose the wrong magnetic order, or give one to a crystal that really has none."], "caution": "Some of these results are doubtful; see the notes after them.", "structure": {"cell": {"a": 4.778, "b": 5.805, "c": 8.884}, "sites": [["Cu", "4e", 0, 0, 0.1822], ["In", "2c", 0, 0.5, 0], ["F", "4g", 0.1777, 0.1662, 0], ["F", "8h", 0.2485, 0.1422, 0.3334]], "relaxed_in": "r²SCAN", "starting_structure": "a calculated one from the Alexandria database"}, "values": {"refractive_index_at_589_nm": null, "onset_of_direct_absorption_at_1_per_μm_eV": null}, "ground_state": {"method": "r²SCAN", "program": "dft", "energy_above_hull_meV_per_atom": 88, "magnetic_order": "ferromagnetic"}, "notes_on_the_results": {"notes": ["The unshifted direct gap is under 0.15 eV. The dipoles grow as one over that gap, and a shift doesn't shrink them, so the absorption near the edge can be far too high. So none of the figures in these notes is given as a value.", "Optical spectrum by independent particles, in the DFT code with r²SCAN, without excitons, local fields, phonons or spin–orbit coupling. Every transition is moved up by 0.41 eV, which makes the least direct gap 0.55 eV, as in HSE06. The band gap in HSE06 is 0.51 eV, and without phonons nothing is absorbed between the two.", "The transition across r²SCAN's least direct gap, at the zone-boundary point k = (0, 0.5, 0.5), is weak: its Kane energy 2|p|²/m is 0.04 eV, as a mean over polarisations (0.02 along a, 0.00 along b and 0.10 along c). Both ends of the gap are degenerate there, and the Kane energy is for one state at one end, summed over those at the other. If their numbers differ, that one state is at the end with fewer. No transition at that point up to 3.0 eV higher has a mean Kane energy of 1 eV. But absorption is strong just above that gap, from transitions at other k-points, so this one doesn't describe the edge, which is given no Kane energy.", "Averaged over polarisations, absorption reaches 1 per μm (10⁴ cm⁻¹) at 0.55 eV, which is 0.05 eV above the band gap of 0.51 eV, and 10 per μm at 0.55 eV. At 589 nm (2.10 eV) it is 2.2 per μm.", "Up to 8 eV, the mean ε₂ has peaks of 24 at 0.6 eV, 1.2 at 1.5 eV, 0.32 at 4.9 eV and 0.81 at 5.9 eV.", "With the ions held, the mean permittivity is 9.57 in the static limit, for a long-wave index of 3.09 and a birefringence of 2.855. At 589 nm the mean refractive index is 1.34 (1.51 along a, 1.56 along b and 0.84 along c), with a birefringence of 0.718. That photon's energy lies above the direct gap, so the index there is the real part of a complex one, and can change fast with the wavelength. The mean index rises by 0.2209 from 656 to 486 nm, for an Abbe number of 1.5, which doesn't count, since the crystal absorbs at or near those wavelengths.", "Sunlight (AM1.5G) offers 66.6 mA/cm² above the band gap of 0.51 eV, of which a film 500 nm thick on a mirror, with no reflection at its front, absorbs 47.6. With only the radiative loss of a perfect absorber with that gap, the film's efficiency would be 10.4%.", "The shift exceeds the gap that it corrects, so the strength of the absorption near the edge is uncertain. In a magnet one shift for all transitions is crude, and those within an ion's own shell, which colour many such crystals, are missing.", "The remaining notes are on the crystal's structure and ground state.", "Without a U, the gap in r²SCAN of a compound with moments on an open d shell can be several times too narrow."], "on_the_method": {"known_error": "Our tests don't cover a spectrum that fails its checks."}}, "run_times": {"this_property": ["HSE06 single point with band energies, 4 runs (18 atoms, 32 k-points, spin-polarised): from 60 s (bands at 4 k-points) to 77 s (bands at 5 k-points) on 16 vCPUs (AMD EPYC), summing to 4.6 min.", "PBEsol+U single point, 2 runs (18 atoms, 12 k-points, spin-polarised): 9 to 11 s each on 4 vCPUs (AMD EPYC).", "PBEsol+U search for the lowest filling of the orbitals (18 atoms, 12 k-points, spin-polarised, light settings): 64 s on 4 vCPUs (AMD EPYC).", "HSE06 single point with band energies (18 atoms, 32 k-points, bands at 2 k-points, spin-polarised): 2.5 min on 16 vCPUs (AMD EPYC).", "r²SCAN single point with independent-particle optics, 2 runs (18 atoms, 192 k-points, spin-polarised): 46 s (1 k-point for the optics, 22 empty bands) and 8.9 min (54 empty bands) on 16 vCPUs (AMD EPYC).", "Together these used 4.6 vCPU-hours."]}}